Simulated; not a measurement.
{"formula": "Ca3Au3In", "space_group": "Pnma", "property": "orbital make-up of the electronic states", "method": {"name": "r²SCAN, with Löwdin's projections of the states", "program": "our DFT code", "known_error": "In our tests on 61 crystals, our DFT code and VASP agreed within 0.05 eV on a centre and 1 point on a share nine times in ten, but another choice of orbitals often changes a share by 10 to 60% of itself, and typically moves a centre by 0.1 eV, or by 0.3 for an early metal's d and 0.7 for a metal's p."}, "notes": ["Our DFT code projects the states on free atoms' orbitals, made orthogonal by Löwdin's method, and our own script averages over energy, so counts and shares are approximate.", "A shell's centre is the mean energy of the middle 80% of its filled states, over all its element's atoms, and its marks are the means around their 10% and 90% points. Its count includes its share of the bonds, so a formally empty shell has one too.", "Energies are from the Fermi level, and states are counted down to −12 eV, or −17 for In 5s and In 5p. A shell may have gaps between its marks, so its centre is a mean and needn't be a level. Weight in a distant band can pull a mark far out, and the centre too.", "Densities of states are of both spins, and are converged to about 5%, except beside narrow peaks and in dips. Those at the Fermi level are averaged over about 0.1 eV, so beside a steep edge they take in its tail.", "The rest of the states lies in shells that aren't named, such as most elements' outer s, or in no orbital, as between the atoms. Most metals' empty p shells aren't projected on, so their neighbours' counts and shares take in part of that weight.", "The empty d shell of Ca is projected on for the shares, and not for the counts.", "The d shell of Ca is wide enough to take in part of the neighbours' states, so its weight at the Fermi level can be too high.", "These states are calculated without spin–orbit coupling, which would split Au 5d and In 5p."], "values": {"filled_shells": {"Au 5d": {"electrons_per_atom": 9.8, "centre_eV": -4.8, "lower_mark_eV": -5.6, "upper_mark_eV": -3.9}, "In 5s": {"electrons_per_atom": 1.6, "centre_eV": -5.55, "lower_mark_eV": -7.5, "upper_mark_eV": -1.7}, "In 5p": {"electrons_per_atom": 3.0, "centre_eV": -2.21, "lower_mark_eV": -5.3, "upper_mark_eV": -0.3}}, "states_at_the_fermi_level_per_eV_per_atom": 0.43, "mean_states_per_eV_per_atom_in_ranges_from_the_fermi_level": {"−1.5 to 0 eV": 0.39, "−0.3 to 0 eV": 0.44, "0 to 0.3 eV": 0.43, "0 to 1.5 eV": 0.54}, "shares_at_the_fermi_level_percent": {"Ca 3d": 34, "In 5p": 26, "Au 5d": 5, "In 5s": 2, "the rest": 34}, "states_at_the_fermi_level_per_eV_per_atom_of_its_element": {"Ca 3d": 0.34, "Au 5d": 0.046, "In 5s": 0.049, "In 5p": 0.78}}, "structure": {"cell": {"a": 16.658, "b": 4.577, "c": 8.961}, "sites": [["Ca", "4c", 0.0563, 0.25, 0.2495], ["Ca", "4c", 0.1333, 0.25, 0.8686], ["Ca", "4c", 0.3441, 0.25, 0.0245], ["Au", "4c", 0.0298, 0.25, 0.5845], ["Au", "4c", 0.2385, 0.25, 0.3254], ["Au", "4c", 0.452, 0.25, 0.532], ["In", "4c", 0.2923, 0.25, 0.6351]], "relaxed_in": "r²SCAN", "starting_structure": "a calculated one from the Materials Project"}, "ground_state": {"method": "r²SCAN", "program": "our DFT code", "energy_above_hull_meV_per_atom": 0, "magnetic_order": "none"}, "notes_on_the_results": {"notes": ["Within 1.5 eV of the Fermi level the density of states, per eV and atom and averaged over about 0.1 eV, is highest (0.75) at +1.35 eV. Within 1.5 eV of the Fermi level it is lowest (0.25) at the lower end of that range."]}, "run_times": {"this_property": ["Our DFT code, r²SCAN single point with density of states, 2 runs (28 atoms, 96 k-points, 448-point k-mesh for the density of states): 2.9 to 3.0 min each on 16 vCPUs (AMD EPYC).", "Of these, the runs added for the analysis of the shells (methods run: r²SCAN) used 49 vCPU-minutes.", "Of these, the runs added for the analysis of the Fermi level (methods run: r²SCAN) used 46 vCPU-minutes.", "A calculation may also rest on runs that weren't added for it."]}}